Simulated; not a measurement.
{"property": "adsorption energy", "adsorbate": "HBr", "adsorbate_name": "hydrogen bromide", "adsorbate_formula": "HBr", "surface": "bare amorphous HfO₂", "series": ["Adsorption of the hydrogen halides on bare amorphous HfO₂, changing the halogen", "Adsorption of HBr on bare HfO₂, changing its form and face", "Adsorption of HBr on amorphous HfO₂, changing how the surface is ended"], "definition": "The energy of the slab with one adsorbate, less those of the relaxed clean slab and the free adsorbate, so that a negative one means binding. It has no zero-point, thermal or spin–orbit term.", "method": "Plane-wave PAW DFT, with a dipole correction and Gaussian smearing of 0.01 eV, extrapolated to none. r²SCAN+rVV10 relaxed the slabs at a cutoff of 570 eV with the Γ point. rev-vdW-DF2, RPBE-D3, HSE06-D3 and ωB97M-V are self-consistent single points on those structures, at 510 eV (570 for ωB97M-V). D3 is the dftd3 library's, with zero damping for RPBE and Becke–Johnson damping for HSE06. The free adsorbate is in a box, at Γ. The DFT code's cutoffs are the middle of a smooth edge, and its single points have its search for lower electronic states. The slab's runs have no spin, and that with the adsorbate was tested for a magnetic state.", "slab": "The slab was cut from a glass that the learned potential PET-MAD-S 1.6 quenched from the melt, and that r²SCAN+rVV10 relaxed to zero stress. Its lower part is held, and carries three split water molecules. That potential placed the water, and annealed the slab, and r²SCAN+rVV10 then chose among several forms. Its cell has 59 O, 28 Hf and 6 H, and one adsorbate on one side, which is 0.84 per nm².", "search": "The learned potential PET-MAD with D3 proposed poses from 80 starts and 24 further moves, and a second search proposed other sites for a product. DFT took a few steps in 12 trials, and went on to relax 5. The search was for the whole molecule, and didn't look for its reactions, whose products may lie much lower. Starts were put in contact, so a barrier may lie between the gas and a structure here.", "known_errors": "Against 25 measured energies of small molecules on bare MgO, TiO₂ and ZnO, r²SCAN+rVV10 passed our check. It missed them by 0.12 eV on average (20% of their mean), always binding too strongly, and changes between like cases by 0.08 eV (23%). The other methods' errors in the energies were 9% in rev-vdW-DF2, 17% in RPBE-D3, 24% in HSE06-D3 and 19% in ωB97M-V. None of those adsorbates had Br, so this case counts as unchecked. In 76 adsorptions of molecules on silicon and, less often, its oxide and nitride, mostly weak ones, the mean differences from our values corrected to CCSD(T) were 8% (0.05 eV) for r²SCAN+rVV10, 10% for rev-vdW-DF2, 12% for ωB97M-V, 15% for RPBE-D3 and 17% for HSE06-D3. In 70 random cases, two searches that were at least as thorough as this one differed by over 0.05 eV in five (by up to 1.2 eV, or about 50%), and in a sixth only one of them found a minimum with the molecule whole. So a lower structure is missed in a few per cent or more. In 25 cases, 1.3 to 2 times the area moved the energy by 0.02 eV on average (1%), and 0.19 at most. In 27 cases on nine crystalline faces, a slab half as thick again moved it by 0.01 eV on average (1%) and 0.08 at most, but on rutile TiO₂(110) the thickness moved it by up to 0.3 eV (12%). ", "notes": ["This is one patch of 1.2 nm² of one glass, whose sites differ from each other and from other patches'."], "adsorption_energy_eV": {"r²SCAN+rVV10": -0.61, "rev-vdW-DF2": -0.51, "RPBE-D3": -0.45, "HSE06-D3": -0.65, "ωB97M-V": -0.62}, "agreement": "The 5 functionals agree on the sign. They span 0.20 eV, or 33% of r²SCAN+rVV10's value.", "lower_product_from_another_start": {"about": "So in r²SCAN+rVV10 the whole adsorbate is at best metastable. The barrier to this wasn't calculated and may be high, and other products may lie lower.", "binding": "It is split into Br (bonded to the surface's Hf) and H (bonded to the surface's O). Within the adsorbate 1 Br–H bond opened.", "energy_from_the_same_zero_eV": {"r²SCAN+rVV10": -2.77, "rev-vdW-DF2": -2.44, "RPBE-D3": -2.26, "HSE06-D3": -2.88, "ωB97M-V": -2.85}}, "log10_of_the_desorption_rate_per_s": {"about": "Only an estimate, which takes the binding energy for the barrier. Its prefactor of 1e15 per second is assumed, and could be off by two or three powers of ten. Each 0.1 eV of error in the energy is about another, and r²SCAN+rVV10 mostly binds too strongly, so the true rate is probably higher, and may lie outside the range. A reaction may come first.", "150 °C": {"r²SCAN+rVV10": 8, "range_over_the_functionals": [7, 10]}, "300 °C": {"r²SCAN+rVV10": 10, "range_over_the_functionals": [9, 11]}}, "in_r²SCAN+rVV10": {"geometry": {"about": "A bond here is a distance within 0.4 Å of the sum of two covalent radii, or 0.3 Å with H.", "binding": "Its Br is bonded to 1 Hf of the surface.", "bonds_to_the_surface": {"adsorbate Br to surface Hf (which had bonds to 6 O)": {"ang": [2.93], "bond_index_ICOBI": [0.32]}}, "height_of_its_lowest_Br_over_the_outermost_O_ang": 0.66, "its_most_changed_bonds_free_and_adsorbed_ang": {"Br–H": [[1.418, 1.426]]}, "largest_move_in_the_slab_but_for_H_ang": {"O": 0.15}, "shortest_distance_to_its_periodic_images_ang": 9.53}, "parts_of_the_energy_eV": {"straining_the_slab": 0.08, "straining_the_adsorbate": 0.0, "joining_the_two_in_those_shapes": -0.69}, "rVV10's_term_within_the_whole_eV": -0.18, "bader_charges_e": {"net_on_the_adsorbate's_atoms": 0.06, "at_its_closest_bonds_before_and_after": {"adsorbate Br": [-0.13, -0.1], "surface Hf (which had bonds to 6 O)": [2.65, 2.64]}}, "dipole_of_the_free_adsorbate_debye": 0.83, "shift_of_the_vacuum_level_on_adsorption_eV": -0.41, "vibrations": {"about": "Harmonic and unscaled. The slab is fixed but for atoms bonded to the adsorbate (unless 6.5 or more times as heavy as their partner), so some modes are partly the slab's. The zero-point change is with all of it fixed. The adsorbed list has only modes with over 12% of their kinetic energy on the adsorbate. Modes against the surface are rough, and those under 100 cm⁻¹ aren't listed.", "free_per_cm": [2640], "adsorbed_per_cm": [2583, 409, 197], "change_of_zero_point_energy_on_adsorption_eV": 0.04}, "structure": {"about": "In Å, from the slab's nearest atom, with z along the outward normal.", "cell_ang": [[11.045, 0.0, 0.0], [-0.301, 10.819, 0.0], [0.0, 0.0, 28.0]], "adsorbate": ["Br 0.48 -2.54 2.04", "H 0.29 -1.24 2.59"], "nearest_atoms_of_the_slab": ["O 0.00 0.00 0.00", "Hf 1.02 -1.71 -0.72", "O 0.70 -3.76 -0.76", "O 3.77 -2.13 1.38", "O 2.53 -5.12 0.85", "O 2.52 0.33 -0.19", "O -0.94 -1.89 -1.61", "O 2.90 -2.03 -1.20", "Hf 4.09 -3.90 0.51", "Hf -1.16 -3.98 -1.80"]}}, "orbital_levels_from_the_vacuum_eV": {"about": "A thin slab's edges differ from a thick crystal's, and may be those of either face. An empty level within 1.2 eV of the vacuum is left out.", "r²SCAN+rVV10": {"clean_slab_over_the_whole_zone": {"highest_filled": -7.07, "lowest_empty": -2.8}, "free_adsorbate": {"highest_filled": -7.74}, "with_the_adsorbate_on_the_mesh": {"highest_filled": -6.68, "lowest_empty": -2.43, "shares_of_those_on_the_adsorbate": [0.0, 0.03]}}, "HSE06": {"clean_slab_over_the_whole_zone": {"highest_filled": -7.76, "lowest_empty": -2.43}, "free_adsorbate": {"highest_filled": -8.37}, "with_the_adsorbate_on_the_mesh": {"highest_filled": -7.38, "lowest_empty": -2.08, "shares_of_those_on_the_adsorbate": [0.0, 0.07]}}}, "runs_below": "They are those on the slab with its adsorbate, and any that ran out of memory. The references' had like inputs, and are left out with their warnings. The first steps were stopped after six on purpose, which the DFT code can call a failure.", "run_times": ["search for poses with the learned potential PET-MAD-S 1.6.0 and D3 (95 atoms): 405 s on 16 vCPUs (Intel Xeon).", "r²SCAN+rVV10 first steps from several poses in the DFT code, 4 runs (95 atoms): 216 to 365 s each on 8 vCPUs (AMD EPYC, Intel Xeon).", "r²SCAN+rVV10 relaxation, 3 runs (95 atoms): 117 to 226 s each on 8 vCPUs (AMD EPYC, Intel Xeon).", "relaxations with a learned potential, and not DFT (95 atoms): 28 s on one shared H100.", "r²SCAN+rVV10 forces at displaced structures, for vibrations, in the DFT code (95 atoms): 534 s on 8 vCPUs (AMD EPYC).", "r²SCAN+rVV10 single point, 3 runs (95 atoms): 154 to 242 s each on 8 vCPUs (AMD EPYC, Intel Xeon).", "rev-vdW-DF2 and RPBE single points, 2 runs (95 atoms): 48 to 62 s each on 8 vCPUs (AMD EPYC, Intel Xeon).", "HSE06 single point, 2 runs (95 atoms): 540 to 581 s each on 8 vCPUs (AMD EPYC).", "ωB97M-V single point, 2 runs (95 atoms): 2,193 to 3,382 s each on 8 vCPUs (AMD EPYC, Intel Xeon)."]}